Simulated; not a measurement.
{"formula": "La2AgZn3Sn4", "space_group": "P-4m2", "property": "relaxed structure and formation energy", "method": {"name": "r²SCAN", "program": "dft", "known_error": "On alloys and other crystals with few anions or none in our tests, it missed measured formation enthalpies by 0.05 eV per atom and volumes by 1.5% on average. Its competing phases and elements may have used any of our builds. Put on one zero, their energies agreed within 0.13 meV per atom in nine of ten, but about one magnetic run in fifty ended in another state."}, "notes": ["A learned potential took the relaxation's first steps, and DFT finished it. No distortion of lower symmetry was looked for, except any that an order of spins or orbitals brings, so the crystal may be unstable against one.", "The values with spin–orbit coupling rest on a further run, with no atom moved. All the others leave it out.", "The hull is built from a list of measured and predicted phases of these elements, in the same method. Most of those were relaxed by a learned potential and then loosely by DFT, which in a few left the potential's cell as it was.", "In our tests the cohesive energies of 22 transition metals missed by 0.4 eV per atom on average, and a compound carries its elements' errors in proportion.", "The states at the Fermi level are averaged over about 0.1 eV.", "A label such as Zn1 counts that element's sites, in the structure's order.", "Our list of phases has no other structure of this formula, so none was compared.", "r²SCAN puts grey tin, the reference for Sn, about 0.1 eV per atom too far below white tin, the metal (against the real difference in Mehl et al., arXiv:2010.07168). So a metal's formation energy can be about 0.1 eV too high for each Sn atom, as our fit to measured intermetallics also finds, with a wide scatter. That changes its energy above the hull only where elemental Sn is a competing phase."], "values": {"formation_energy_eV_per_atom": -0.454, "energy_above_hull_meV_per_atom": 38, "cohesive_energy_eV_per_atom": 3.27, "band_gap_eV": 0.0, "states_at_fermi_level_per_eV_per_atom": 0.25, "unenhanced_sommerfeld_coefficient_mJ_per_K2_per_mol_of_atoms": 0.6, "density_g_per_cm3": 7.37, "volume_Å3_per_atom": 23.82, "magnetic_order": "none", "formation_energy_with_spin_orbit_eV_per_atom": -0.454, "band_gap_with_spin_orbit_eV": 0.0, "states_at_fermi_level_with_spin_orbit_per_eV_per_atom": 0.25, "dimensions_of_bonding": 3, "is_polar": false, "nearest_neighbours_Å": {"Zn–Sn": 2.56, "Ag–Sn": 2.77, "La–Sn": 3.52}, "neighbours": {"La": "8 Sn (4 at 3.52 and 4 at 3.61 Å), 6 Zn (4 at 3.55 and 2 at 3.59 Å) and 2 Ag at 3.59 Å [1 more Sn at 4.21 Å]", "Ag": "4 Sn at 2.77 Å, 4 Zn at 3.30 Å and 4 La at 3.59 Å", "Zn1": "4 Sn at 2.77 Å, 4 Ag at 3.30 Å and 4 La at 3.59 Å", "Zn2": "5 Sn (1 at 2.56 and 4 at 2.73 Å) and 4 La at 3.55 Å", "Sn1 and Sn2": "4 Zn at 2.73 Å, 4 Sn at 3.30 Å and 4 La at 3.61 Å [distorted cuboctahedron]", "Sn3": "3 Zn (1 at 2.56 and 2 at 2.77 Å), 2 Ag at 2.77 Å and 4 La at 3.52 Å [1 more La at 4.21 Å]"}, "lowest_mixture_of_other_formulas": [{"formula": "La2Zn3Sn6", "space_group": "Cmcm", "share_of_atoms": 0.511, "formation_energy_eV_per_atom": -0.445, "structure_is_by_analogy": true}, {"formula": "La3Ag4Sn4", "space_group": "Immm", "share_of_atoms": 0.275, "formation_energy_eV_per_atom": -0.645, "structure_is_from": "the Materials Project"}, {"formula": "LaZn13", "space_group": "Fm-3c", "share_of_atoms": 0.15, "formation_energy_eV_per_atom": -0.249, "structure_is_from": "the Materials Project"}, {"formula": "LaZnSn", "space_group": "P6_3/mmc", "share_of_atoms": 0.064, "formation_energy_eV_per_atom": -0.77, "structure_is_from": "the Materials Project"}], "energy_above_that_mixture_meV_per_atom": 38}, "structure": {"cell": {"a": 4.664, "c": 10.951}, "sites": [["La", "2g", 0, 0.5, 0.2487], ["Ag", "1a", 0, 0, 0], ["Zn", "1b", 0.5, 0.5, 0], ["Zn", "2g", 0, 0.5, 0.6304], ["Sn", "1c", 0.5, 0.5, 0.5], ["Sn", "1d", 0, 0, 0.5], ["Sn", "2g", 0, 0.5, 0.8639]], "relaxed_in": "r²SCAN", "before_relaxation": {"source": "a calculated one from the Alexandria database", "space_group": "P-4m2", "cell": {"a": 4.676, "c": 11.088}, "sites": [["La", "2g", 0, 0.5, 0.2474], ["Ag", "1a", 0, 0, 0], ["Zn", "1b", 0.5, 0.5, 0], ["Zn", "2g", 0, 0.5, 0.6326], ["Sn", "1c", 0.5, 0.5, 0.5], ["Sn", "1d", 0, 0, 0.5], ["Sn", "2g", 0, 0.5, 0.8643]]}}, "notes_on_the_results": {"notes": ["The formation energy is relative to double hcp La, fcc Ag, hcp Zn and grey Sn.", "No lower state came from starting with parallel spins."]}, "run_times": {"relaxation_and_ground_state": ["The learned potential PET-MAD, first guess at the structure, which DFT may not use (10 atoms): 9 s on 4 vCPUs (AMD EPYC).", "r²SCAN single point, 5 runs (10 atoms): from 9 s (128 k-points, light settings) to 20 s (128 k-points, spin-polarised, light settings) on 4 vCPUs (AMD EPYC), summing to 77 s.", "r²SCAN relaxation (10 atoms, 192 k-points, 6 steps): 13 s on 16 vCPUs (AMD EPYC).", "r²SCAN single point with band energies (10 atoms, 196 k-points, bands at 111 k-points): 13 s on 16 vCPUs (AMD EPYC).", "r²SCAN single point with density of states (10 atoms, 147 k-points, 1,176-point k-mesh for the density of states): 15 s on 16 vCPUs (Intel Xeon).", "r²SCAN+SOC single point with density of states (10 atoms, 147 k-points, 1,176-point k-mesh for the density of states): 44 s on 16 vCPUs (Intel Xeon).", "Together these used 28 vCPU-minutes."]}}